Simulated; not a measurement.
{"formula": "K2Cu2TiS4", "space_group": "P4_2/mcm", "property": "Bader charges", "method": {"name": "r²SCAN, with Bader's analysis of the density", "program": "our DFT code", "known_error": "In our tests on over 100 crystals, our DFT code's and VASP's mean charges of an element differed by 0.01 e in the median, and by about 0.3 e at most, in perchlorates, where our DFT code's match a calculation with all the electrons."}, "notes": ["A Bader charge is not an oxidation state: in a salt it's usually smaller, and in an alloy it also counts how the atoms share the space.", "Our own script averages the atoms' charges, and gives any maximum of the density on a bond between two like atoms of a non-metal or metalloid to those atoms.", "The remaining notes are on the crystal's structure and ground state.", "r²SCAN puts Cu's and Ag's filled d levels too high, so such a compound's gap is typically 0.6 to 1.1 eV too narrow, and can close."], "structure": {"cell": {"a": 5.532, "c": 12.866}, "sites": [["K", "4i", 0.2589, 0.2589, 0], ["Cu", "4e", 0, 0.5, 0.25], ["Ti", "2b", 0, 0, 0.25], ["S", "8o", 0.2398, 0.2398, 0.3498]], "relaxed_in": "r²SCAN", "starting_structure": "a calculated one from the Materials Project"}, "values": {"mean_charges_e": {"K": 0.83, "Cu": 0.46, "Ti": 1.69, "S": -1.07}, "mean_basin_volumes_Å3": {"K": 20.9, "Cu": 14.1, "Ti": 9.6, "S": 29.3}}, "ground_state": {"method": "r²SCAN", "program": "our DFT code", "energy_above_hull_meV_per_atom": 0, "magnetic_order": "none"}, "run_times": {"this_property": ["Our DFT code, r²SCAN single point with Bader charges (18 atoms, 100 k-points): 14 s on 4 vCPUs (AMD EPYC)."]}}